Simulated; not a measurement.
{"formula": "Rh2PtB2", "space_group": "Cc", "property": "orbital make-up of the electronic states", "method": {"name": "r²SCAN, with Löwdin's projections of the states", "program": "our DFT code", "known_error": "In our tests on 61 crystals, our DFT code and VASP agreed within 0.05 eV on a centre and 1 point on a share nine times in ten, but another choice of orbitals often changes a share by 10 to 60% of itself, and typically moves a centre by 0.1 eV, or by 0.3 for an early metal's d and 0.7 for a metal's p."}, "notes": ["Our DFT code projects the states on free atoms' orbitals, made orthogonal by Löwdin's method, and our own script averages over energy, so counts and shares are approximate.", "A shell's centre is the mean energy of the middle 80% of its filled states, over all its element's atoms, and its marks are the means around their 10% and 90% points. Its count includes its share of the bonds, so a formally empty shell has one too.", "Energies are from the Fermi level, and states are counted down to −12 eV, or −17 for B 2p. A shell may have gaps between its marks, so its centre is a mean and needn't be a level. Weight in a distant band can pull a mark far out, and the centre too.", "Densities of states are of both spins, and are converged to about 5%, except beside narrow peaks and in dips. Those at the Fermi level are averaged over about 0.1 eV, so beside a steep edge they take in its tail.", "The rest of the states lies in shells that aren't named, such as most elements' outer s, or in no orbital, as between the atoms. Most metals' empty p shells aren't projected on, so their neighbours' counts and shares take in part of that weight.", "These states are calculated without spin–orbit coupling, which would split Pt 5d."], "structure": {"cell": {"a": 9.365, "b": 5.36, "c": 5.515, "beta": 124.2}, "sites": [["Rh", "4a", 0, 0.0727, 0], ["Rh", "4a", 0.1765, 0.3975, 0.5004], ["Pt", "4a", 0.3547, 0.0718, 0.9989], ["B", "4a", 0.1027, 0.2477, 0.7827], ["B", "4a", 0.2468, 0.2569, 0.2184]], "relaxed_in": "r²SCAN", "starting_structure": "a calculated one from the Alexandria database"}, "values": {"filled_shells": {"Rh 4d": {"electrons_per_atom": 8.2, "centre_eV": -2.79, "lower_mark_eV": -6.0, "upper_mark_eV": -0.7}, "Pt 5d": {"electrons_per_atom": 8.8, "centre_eV": -4.06, "lower_mark_eV": -7.0, "upper_mark_eV": -1.2}, "B 2p": {"electrons_per_atom": 2.4, "centre_eV": -5.19, "lower_mark_eV": -8.4, "upper_mark_eV": -1.8}}, "states_at_the_fermi_level_per_eV_per_atom": 0.3, "mean_states_per_eV_per_atom_in_ranges_from_the_fermi_level": {"−1.5 to 0 eV": 0.93, "−0.3 to 0 eV": 0.4, "0 to 0.3 eV": 0.29, "0 to 1.5 eV": 0.24}, "shares_at_the_fermi_level_percent": {"Rh 4d": 59, "B 2p": 16, "Pt 5d": 14, "the rest": 11}, "states_at_the_fermi_level_per_eV_per_atom_of_its_element": {"Rh 4d": 0.44, "Pt 5d": 0.21, "B 2p": 0.12}}, "ground_state": {"method": "r²SCAN", "program": "our DFT code", "energy_above_hull_meV_per_atom": 86, "magnetic_order": "none"}, "notes_on_the_results": {"notes": ["Within 1.5 eV of the Fermi level the density of states, per eV and atom and averaged over about 0.1 eV, is highest (1.25) at −1.05 eV. It stays above half of that from −2.58 to −0.28 eV, which reaches beyond those 1.5 eV. Within 1.5 eV of the Fermi level it is lowest (0.17) at the upper end of that range."]}, "run_times": {"this_property": ["Our DFT code, r²SCAN single point with density of states (10 atoms, 648 k-points, 4,335-point k-mesh for the density of states): 95 s on 16 vCPUs (AMD EPYC)."]}}